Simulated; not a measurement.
{"series": "O K edges: perfect cells of amorphous InGaZnO₄", "what_changes": "the rate at which its melt was cooled, of whose effect the cells' later ageing undoes a part", "about": "These values are gathered from the members' own records, and the series may have further members that aren't given here. A pair of members is compared in the methods that have both. The methods disagree on it if two put it in opposite orders, each by more than any stated margin, and it's otherwise too close to tell if one is within that margin. Signs are counted likewise. A percentage is null where the mean size is within the margin. Agreement between methods doesn't show that they're right.", "quantities": [{"quantity": "the mean over a film of the edge of an O drawn at random, in eV", "methods_and_checks": ["Plane-wave PAW DFT in VASP 6.6.1, with the potentials In_d, Ga_d_GW, Zn, O and H, at 450 eV, in a periodic amorphous cell of about 72 metal atoms, made self-consistent at the one k-point (¼, ¼, ¼). Each run begins with a rough one in PBEsol, which in a charged cell gives a BRMIX warning, as it starts from neutral atoms. Every run is a single point at a structure that r²SCAN relaxed in our DFT code, in a cell that a learned potential had quenched. The O K edge is the absorption of X-rays by one O's 1s electron, in the dipole approximation, as the mean of three polarisations. The cell is made self-consistent, without spin, with a whole 1s electron or half of one taken from that O and from the cell, in the meta-GGA r²SCAN or LAK. With that density held, the empty levels are found at four special k-points. A line's energy is its level, plus the cost in total energy of the whole hole in the same functional, plus one constant for each method, which puts crystalline ZnO's highest peak at 537.6 eV, the median of seven published spectra, which span 1.1 eV. Lines are Gaussians, 1 eV wide at half height, and there are no vibrations or excitations of a second electron. Everything is for 528 to 548 eV. The edge is where the cross-section first reaches 0.25 Mb, the mean energy is weighted by it, and a peak is a maximum that stands out by 3% of the highest. An initial-state shift is the depth of r²SCAN's 1s level with no hole, less the mean in the perfect cell. The O were drawn at random. In, Ga and Zn count as bonded to O within 2.65, 2.35 and 2.5 Å, and to H within 2.45, 2.2 and 2.25, and H to O within 1.3. At three sites in r²SCAN with a whole hole, a 3×3×3 mesh in place of the four k-points changed the cross-section by 1% on average, and moved the edge and peaks by at most 0.1 eV, though a faint peak can come or go. No larger cell was tried, and no second code has repeated a spectrum. Six measured peaks of crystalline β-Ga₂O₃, In₂O₃ and Mg(OH)₂ were compared with our nearest ones. On the scale that we had fixed beforehand, from the highest peaks of ZnO and MgO, r²SCAN's with a whole hole were 1.0 eV off on average, or 30% of the peaks' spacing, which misses our bar of 15%. That matched different peaks of MgO, so after seeing the spectra we set the scale here on ZnO alone. On it the miss is 0.5 eV (15%) with a whole hole in either functional, which is no fresh test. Half a hole does as well on the oxides, but gives no separate first peak in the hydroxide. The heights weren't checked, and we found no measured spectrum of a film like these or of a defect. The methods share their atoms, so they can agree on a difference that is only the sample's scatter."], "members": [{"member": "cooled at 3 K/ps", "note": "Over 64 values, with a standard error of about 0.07.", "r²SCAN, whole hole": 532.19, "r²SCAN, half a hole": 532.16, "LAK, whole hole": 532.14}, {"member": "cooled at 10 K/ps", "note": "Over 64 values, with a standard error of about 0.06.", "r²SCAN, whole hole": 532.16, "r²SCAN, half a hole": 532.08, "LAK, whole hole": 532.11}, {"member": "cooled at 270 K/ps", "note": "Over 64 values, with a standard error of about 0.06.", "r²SCAN, whole hole": 532.0, "r²SCAN, half a hole": 531.93, "LAK, whole hole": 531.93}], "agreement": {"margin": 0.09, "all methods": {"on_each_member's_sign": {"agree": 3, "disagree": 0}, "on_each_pair's_order": {"agree": 2, "disagree": 0, "too_close_to_tell": 1}}, "r²SCAN, half a hole against r²SCAN, whole hole": {"on_each_member's_sign": {"agree": 3, "disagree": 0}, "on_each_pair's_order": {"agree": 2, "disagree": 0, "too_close_to_tell": 1}, "mean_difference": -0.06, "mean_absolute_difference_as_percent_of_the_mean_size": 0.0, "mean_absolute_difference_in_changes_between_members_as_percent_of_their_mean_size": 26.3}, "LAK, whole hole against r²SCAN, whole hole": {"on_each_member's_sign": {"agree": 3, "disagree": 0}, "on_each_pair's_order": {"agree": 2, "disagree": 0, "too_close_to_tell": 1}, "mean_difference": -0.0567, "mean_absolute_difference_as_percent_of_the_mean_size": 0.0, "mean_absolute_difference_in_changes_between_members_as_percent_of_their_mean_size": 10.5}}}, {"quantity": "the mean over a film of the mean energy of an O drawn at random, in eV", "methods_and_checks": ["Plane-wave PAW DFT in VASP 6.6.1, with the potentials In_d, Ga_d_GW, Zn, O and H, at 450 eV, in a periodic amorphous cell of about 72 metal atoms, made self-consistent at the one k-point (¼, ¼, ¼). Each run begins with a rough one in PBEsol, which in a charged cell gives a BRMIX warning, as it starts from neutral atoms. Every run is a single point at a structure that r²SCAN relaxed in our DFT code, in a cell that a learned potential had quenched. The O K edge is the absorption of X-rays by one O's 1s electron, in the dipole approximation, as the mean of three polarisations. The cell is made self-consistent, without spin, with a whole 1s electron or half of one taken from that O and from the cell, in the meta-GGA r²SCAN or LAK. With that density held, the empty levels are found at four special k-points. A line's energy is its level, plus the cost in total energy of the whole hole in the same functional, plus one constant for each method, which puts crystalline ZnO's highest peak at 537.6 eV, the median of seven published spectra, which span 1.1 eV. Lines are Gaussians, 1 eV wide at half height, and there are no vibrations or excitations of a second electron. Everything is for 528 to 548 eV. The edge is where the cross-section first reaches 0.25 Mb, the mean energy is weighted by it, and a peak is a maximum that stands out by 3% of the highest. An initial-state shift is the depth of r²SCAN's 1s level with no hole, less the mean in the perfect cell. The O were drawn at random. In, Ga and Zn count as bonded to O within 2.65, 2.35 and 2.5 Å, and to H within 2.45, 2.2 and 2.25, and H to O within 1.3. At three sites in r²SCAN with a whole hole, a 3×3×3 mesh in place of the four k-points changed the cross-section by 1% on average, and moved the edge and peaks by at most 0.1 eV, though a faint peak can come or go. No larger cell was tried, and no second code has repeated a spectrum. Six measured peaks of crystalline β-Ga₂O₃, In₂O₃ and Mg(OH)₂ were compared with our nearest ones. On the scale that we had fixed beforehand, from the highest peaks of ZnO and MgO, r²SCAN's with a whole hole were 1.0 eV off on average, or 30% of the peaks' spacing, which misses our bar of 15%. That matched different peaks of MgO, so after seeing the spectra we set the scale here on ZnO alone. On it the miss is 0.5 eV (15%) with a whole hole in either functional, which is no fresh test. Half a hole does as well on the oxides, but gives no separate first peak in the hydroxide. The heights weren't checked, and we found no measured spectrum of a film like these or of a defect. The methods share their atoms, so they can agree on a difference that is only the sample's scatter."], "members": [{"member": "cooled at 3 K/ps", "note": "Over 64 values, with a standard error of about 0.04.", "r²SCAN, whole hole": 538.54, "r²SCAN, half a hole": 538.85, "LAK, whole hole": 538.5}, {"member": "cooled at 10 K/ps", "note": "Over 64 values, with a standard error of about 0.04.", "r²SCAN, whole hole": 538.56, "r²SCAN, half a hole": 538.86, "LAK, whole hole": 538.53}, {"member": "cooled at 270 K/ps", "note": "Over 64 values, with a standard error of about 0.03.", "r²SCAN, whole hole": 538.49, "r²SCAN, half a hole": 538.76, "LAK, whole hole": 538.45}], "agreement": {"margin": 0.05, "all methods": {"on_each_member's_sign": {"agree": 3, "disagree": 0}, "on_each_pair's_order": {"agree": 1, "disagree": 0, "too_close_to_tell": 2}}, "r²SCAN, half a hole against r²SCAN, whole hole": {"on_each_member's_sign": {"agree": 3, "disagree": 0}, "on_each_pair's_order": {"agree": 1, "disagree": 0, "too_close_to_tell": 2}, "mean_difference": 0.293, "mean_absolute_difference_as_percent_of_the_mean_size": 0.1, "mean_absolute_difference_in_changes_between_members_as_percent_of_their_mean_size": null}, "LAK, whole hole against r²SCAN, whole hole": {"on_each_member's_sign": {"agree": 3, "disagree": 0}, "on_each_pair's_order": {"agree": 1, "disagree": 0, "too_close_to_tell": 2}, "mean_difference": -0.0367, "mean_absolute_difference_as_percent_of_the_mean_size": 0.0, "mean_absolute_difference_in_changes_between_members_as_percent_of_their_mean_size": null}}}]}